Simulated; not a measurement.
{"formula": "MgMoF6", "space_group": "R-3", "property": "refractive index and optical absorption", "method": {"name": "r²SCAN+U by independent particles, moved to HSE06's gap, without excitons, local fields, phonons or spin–orbit coupling", "program": "dft", "known_error": "We have no test on magnets, and in our tests on 54 other crystals with direct gaps over 1.2 eV, it missed the refractive index measured below the gap by 3% on average."}, "notes": ["Those differ slightly, which adds to the error of any difference between the runs, and can by itself fail a check.", "In a magnet one shift for all transitions is crude, and those within an ion's own shell, which colour many such crystals, are missing.", "The onsets share the error of HSE06's gap. In our one test on a magnet of a 4d or 5d metal HSE06's gap was about 2 eV wider than the measured one, and in 44 magnetic insulators of 3d metals it missed by 0.7 eV on average.", "Coordinates of k are in the reciprocal axes of the conventional cell.", "The remaining notes are on the crystal's structure and ground state.", "The gap in r²SCAN+U may be too narrow, but a U on Mo or W can also open a gap in a crystal that is really a metal.", "r²SCAN+U can choose the wrong magnetic order, or give one to a crystal that really has none."], "caution": "Some of these results are doubtful; see the notes after them.", "structure": {"cell": {"a": 5.136, "c": 13.934}, "sites": [["Mg", "3a", 0, 0, 0], ["Mo", "3b", 0, 0, 0.5], ["F", "18f", 0.0039, 0.3882, 0.2507]], "relaxed_in": "r²SCAN+U (U = 2.7 eV on Mo)", "starting_structure": "a calculated one from the Materials Project"}, "values": {"refractive_index_at_long_wavelengths": 1.55, "electronic_permittivity": 2.39, "refractive_index_at_589_nm": 1.57, "refractive_index_at_589_nm_by_polarisation": {"across c": 1.57, "along c": 1.59}, "birefringence_at_long_wavelengths": 0.01, "birefringence_at_589_nm": 0.02, "abbe_number": null, "onset_of_direct_absorption_at_1_per_μm_eV": 2.37, "onset_above_band_gap_eV": 0.06, "onset_of_direct_absorption_at_10_per_μm_eV": 5.55, "direct_absorption_at_589_nm_per_μm": 0, "efficiency_of_an_ideal_solar_cell_0.5_μm_thick_by_direct_absorption_percent": 2.8}, "ground_state": {"method": "r²SCAN+U", "program": "dft", "energy_above_hull_meV_per_atom": 0, "magnetic_order": "ferromagnetic", "kind_of_order_is_decided_in_this_method": false}, "notes_on_the_results": {"notes": ["Every transition is moved up by 0.34 eV, which makes the least direct gap 2.37 eV, as in HSE06. The band gap in HSE06 is 2.31 eV, and without phonons nothing is absorbed between the two.", "The transition across r²SCAN+U's least direct gap, at the zone-boundary point k = (0, 0, 1.5), is forbidden or nearly so: its Kane energy 2|p|²/m is under 0.01 eV. No transition at that point up to 3.0 eV higher has a mean Kane energy of 1 eV.", "Some polarisation reaches 1 per μm at 2.37 eV, but from 2.52 to 5.33 eV none does, and only at 5.42 eV do they all. By axis, it is first reached at 5.34 eV across c and 2.37 eV along c. In between, the strongest absorption falls back to 0.00 per μm, at 2.68 eV.", "Up to 9 eV, the mean ε₂, smoothed, has peaks of 1.7 at 5.7 eV, 1.3 at 6.7 eV and 1.5 at 7.9 eV.", "The mean index doesn't rise from 656 nm to 486, where it is 1.57 and 1.54, so it has no Abbe number.", "Sunlight (AM1.5G) offers 8.8 mA/cm² above the band gap of 2.31 eV, of which a film 500 nm thick on a mirror, with no reflection at its front, absorbs 1.5 by direct transitions. With only the radiative loss of a perfect absorber with that gap, a film's efficiency would be 2.8%.", "A weaker band lies below the main absorption, and the onset at 1 per μm may be either's.", "The remaining notes are on the crystal's structure and ground state.", "The magnetic order is undecided, since the lowest states are too close to rank with confidence."]}, "run_times": {"this_property": ["HSE06 single point with band energies (8 atoms, 4×4×4 k-mesh, bands at 2 k-points, spin-polarised): 17 s on 16 vCPUs (AMD EPYC).", "PBEsol+U single point, 2 runs (8 atoms, 3×3×3 k-mesh, spin-polarised): 5 s each on 4 vCPUs (AMD EPYC).", "PBEsol+U search for the lowest filling of the orbitals (8 atoms, 3×3×3 k-mesh, spin-polarised, light settings): 13 s on 4 vCPUs (AMD EPYC).", "HSE06 single point with band energies (8 atoms, 4×4×4 k-mesh, bands at 2 k-points, spin-polarised): 30 s on 16 vCPUs (AMD EPYC).", "r²SCAN+U single point with independent-particle optics, 2 runs (8 atoms, 8×8×8 k-mesh, spin-polarised): 15 s (1 k-point for the optics, 17 empty bands) and 88 s (29 empty bands) on 16 vCPUs (AMD EPYC).", "Together these used 42 vCPU-minutes."]}}